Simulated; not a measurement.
{"formula": "CeB6", "space_group": "Pm-3m", "property": "the elastic constants, and the bulk, shear and Young's moduli", "method": {"name": "small strains, starting from the crystal as relaxed in rVV10", "program": "VASP 6.6.1", "run_in": "rVV10", "as_run": ["VASP strained the relaxed crystal, in rVV10."], "in_general": "The cell is strained slightly along each independent direction, its atoms are relaxed, and the elastic constants are read from the stresses, in the ground state's own method and magnetic order. The moduli are Hill's means for a dense polycrystal at 0 K. They say how a perfect crystal gives at first, and nothing of when it yields or breaks. Our DFT code, VASP or ABINIT gives the forces and stresses, and our own scripts fit the constants to them. Outside our DFT code they also relax the atoms, and they correct VASP's stress for its cutoff."}, "notes": ["VASP strained the relaxed crystal, in rVV10."], "values": {"bulk_modulus_in_GPa": 175, "shear_modulus_in_GPa": 118, "Young's_modulus_in_GPa": 289}, "structure": {"cell": {"a": 4.122}, "sites": [["Ce", "1a", 0, 0, 0], ["B", "6f", 0.1986, 0.5, 0.5]], "relaxed_in": "rVV10", "starting_structure": "a measured one from the Crystallography Open Database"}, "notes_on_the_results": {"notes": ["Elastic constants in GPa (atoms relaxed under strains of about 2%): C₁₁ = 481, C₁₂ = 22.4, C₄₄ = 73.2.", "A polycrystal, by Hill's mean: bulk modulus 175 GPa, shear modulus 118 GPa, Young's modulus 289 GPa, Poisson's ratio 0.22."]}, "run_times": {"this_calculation": ["The learned potential PET-OMat, finite-difference Hessian to precondition DFT's relaxation, 2 runs (7 atoms): 9 to 10 s each on 4 vCPUs (AMD EPYC).", "VASP, rVV10 relaxation in a fixed cell for the elastic constants, 2 runs (7 atoms, 17×17×17 k-mesh, 3 steps): 5.4 to 5.5 min each on 16 vCPUs.", "Together these used 2.9 vCPU-hours."]}}